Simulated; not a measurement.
{"title": "The residual resistivity of PtAl2 (fluorite) with vacancies on sites of Al, 5.8 for each 100 of all its sites, which is 9% of its Al sites", "composition, at.%": {"Al": 64.6, "Pt": 35.4}, "the perfect crystal": "PtAl2 (fluorite), Fm-3m (225)", "series": ["The residual resistivity of PtAl2 (fluorite) with vacancies on sites of Al", "The residual resistivity of PtAl2 (fluorite) with defects, about 6 for each 100 of all the crystal's sites", "The residual resistivity of aluminides with vacancies on sites of Al, about 6 for each 100 of all the crystal's sites"], "method": "The Kubo–Greenwood formula, summed by our own script on the levels and velocities of plane-wave PAW DFT in VASP 6.6.1, in r²SCAN, PBEsol and LDA, all on structures that PBEsol relaxed at 400 eV on 2×2×2 k-points. Each method has one self-consistent run on each cell, on 8 other inequivalent k-points, at 400 eV, with a Gaussian smearing of 0.1 eV and the PBE PAW datasets Al and Pt. The runs have no spin, and no moments were tried. A periodic cell conducts perfectly by itself, so each one's conductivity, as a mean over directions, was summed with an added scattering rate η of 0.1 to 0.5 eV (a Lorentzian's half width), and fitted to 1/(ρ + aη) + cη. The result is the cells' mean ρ, and the extrapolation is our own. The atoms are at rest, so it leaves out phonons, as well as grain boundaries, surfaces, spin–orbit coupling and localisation beyond the cell.", "structures found by": "Three supercells of different shapes each had 138 Al and 69 Pt sites. In each, 12 random Al atoms were taken out. Each cell was shaken and relaxed on the learned potential PET-MAD, and PBEsol then relaxed its atoms and its cell. The disorder is frozen in, and wasn't annealed. We didn't calculate whether the crystal would hold so much, or would hold it in this form, so a real film may instead have other defects, clusters or a second phase.", "our tests": "We compared about 680 of our results with about 3 defects for each 100 sites, in PBEsol, with the dilute limit by another method and program, which they needn't match exactly. In hosts with ample carriers, about 530 defects with no spin gave a median of 0.99 times that limit, with four fifths between 0.78 and 1.22 times, and all between 0.3 and 2.5. Another 70 weak scatterers, whose limit is under 5 µΩ·cm, gave 0.8 to 2.3 times, and 34 that were run with spin 0.2 to 1.9. In semimetals and other hosts with few carriers, 46 gave 0.1 to 3.3 times. That leaves out the cases that we call unresolved and ten whose guests lay in another place, and no larger amount was compared. The functionals share these errors, so their spread is no bound on them.", "lab check": "This method narrowly passed its lab check on crystals. r²SCAN (or PBEsol, for three with moments) was off by a factor of 1.32 on average, where our limit for passing is 1.35, against the measured residual resistivities of 21 crystals with 2 to 26% of vacancies or solutes. It gave 0.6 to 1.3 times the measured value, but 3.5 times for one nitride whose perfect crystal is unstable. It put in the right order all ten pairs that differ only in amount, and whose measured values differ by over 20%. None had interstitials or exchanged atoms, and none was of NiAl, TiN, Ru, Mo, Rh or Ir.", "doubts": ["Spin–orbit coupling, which these values lack, raised the resistivity of a lone defect of their sort by 18% in our other runs.", "Some of these results are doubtful; see the notes after them."], "results": {"r²SCAN": {"the residual resistivity, in µΩ·cm": 48.5, "the same from each cell alone, µΩ·cm": [69.0, 38.9, 37.7], "the same from η of 0.2 to 0.6 eV, µΩ·cm": 50.0, "the same for the perfect crystal, which should give zero, µΩ·cm": 0.1, "states at the Fermi level, per eV and atom": 0.35, "the perfect crystal's states there": 0.39}, "PBEsol": {"the residual resistivity, in µΩ·cm": 46.3, "the same from each cell alone, µΩ·cm": [65.9, 37.6, 35.2], "the same from η of 0.2 to 0.6 eV, µΩ·cm": 47.8, "the same for the perfect crystal, which should give zero, µΩ·cm": 0.2, "states at the Fermi level, per eV and atom": 0.37, "the perfect crystal's states there": 0.41}, "LDA": {"the residual resistivity, in µΩ·cm": 46.0, "the same from each cell alone, µΩ·cm": [65.6, 37.5, 35.0], "the same from η of 0.2 to 0.6 eV, µΩ·cm": 47.5, "the same for the perfect crystal, which should give zero, µΩ·cm": 0.2, "states at the Fermi level, per eV and atom": 0.37, "the perfect crystal's states there": 0.41}}, "the methods' range, as % of their mean": 5, "the resistivity over the number of defects for each 100 of all the sites, µΩ·cm": {"r²SCAN": 8.4, "PBEsol": 8.0, "LDA": 7.9}, "each element's rough share of the states at the Fermi level within the atoms' spheres, in r²SCAN, %": {"Al": 27, "Pt": 73}, "the relaxed cells, in PBEsol": {"density, g/cm³": 8.4, "the perfect crystal's density, g/cm³": 8.07, "swelling over the perfect crystal with as many sites, % by volume (unsure by 0.5 points or more)": -5.7, "the largest principal strain of any cell against the perfect crystal, at equal volumes, % (unsure by up to 2 points)": 7.0, "rms move of the atoms from their sites, Å": 0.4, "shortest and typical distance from an atom of the first element to the nearest of the second, Å": {"Pt–Pt": [2.71, 3.41], "Pt–Al": [2.42, 2.5], "Al–Al": [2.6, 2.81]}}, "the first cell": {"vectors, Å": [[5.637, -8.113, 8.281], [-11.875, -8.838, -3.091], [8.703, -8.744, -11.835]], "atoms, Å": [["Al", 1.34, -15.89, -10.79], ["Al", 4.27, -12.93, -7.75], ["Al", 4.36, -13.07, -10.65], ["Al", 7.4, -10.14, -7.74], ["Al", 7.4, -10.25, -10.68], ["Al", -1.5, -16.14, -10.76], ["Al", 1.04, -18.68, -7.89], ["Al", 4.02, -15.73, -4.81], ["Al", 4.12, -15.79, -7.71], ["Al", 7.14, -12.93, -4.72], ["Al", 7.2, -13.01, -7.7], ["Al", -1.7, -18.92, -7.78], ["Al", -1.6, -18.97, -10.77], ["Al", 1.13, -15.71, -7.89], ["Al", 3.88, -18.56, -4.76], ["Al", 6.7, -15.75, -1.75], ["Al", 6.93, -15.81, -4.68], ["Al", 9.93, -12.86, -1.67], ["Al", 10.04, -12.97, -4.66], ["Al", 0.95, -18.63, -4.7], ["Al", 6.38, -18.56, -1.91], ["Al", 4.75, -7.1, -7.59], ["Al", 9.57, -15.67, -1.84], ["Al", 0.93, -21.5, -4.69], ["Al", 3.7, -18.58, -1.83], ["Al", 1.6, -10.01, -7.64], ["Al", -1.68, -15.82, -7.95], ["Al", 1.12, -12.66, -4.97], ["Al", 1.14, -12.82, -7.85], ["Al", 4.31, -9.84, -4.88], ["Al", 4.42, -9.94, -7.74], ["Al", -4.55, -15.9, -7.86], ["Al", -4.44, -15.89, -10.67], ["Al", -1.7, -12.82, -7.95], ["Al", 1.0, -15.58, -4.85], ["Al", 4.0, -12.68, -1.91], ["Al", 4.07, -12.79, -4.9], ["Al", 7.17, -9.88, -1.81], ["Al", 7.18, -9.95, -4.77], ["Al", -1.74, -15.85, -4.73], ["Al", 0.76, -18.46, -1.95], ["Al", 3.89, -15.15, 0.93], ["Al", 3.8, -15.54, -1.88], ["Al", 6.65, -12.7, 1.13], ["Al", 6.93, -12.78, -1.82], ["Al", -2.07, -18.69, -1.49], ["Al", -1.81, -18.81, -4.81], ["Al", 0.95, -15.62, -1.73], ["Al", 6.47, -15.48, 1.04], ["Al", -7.23, -12.65, -7.7], ["Al", 9.47, -12.59, 1.11], ["Al", -3.84, -10.45, -7.7], ["Al", -4.57, -13.03, -7.63], ["Al", -1.3, -10.25, -4.35], ["Al", 1.58, -6.75, -4.81], ["Al", -1.64, -12.87, -5.09], ["Al", 1.21, -9.66, -2.06], ["Al", 1.31, -9.65, -4.95], ["Al", 4.24, -6.87, -1.92], ["Al", 4.45, -6.81, -4.83], ["Al", -4.41, -12.94, -4.71], ["Al", -1.75, -15.85, -1.82], ["Al", 0.97, -12.9, 1.59], ["Al", 1.11, -12.58, -2.15], ["Al", 4.04, -9.59, 0.85], ["Al", 4.03, -9.71, -1.98], ["Al", -4.57, -15.83, -1.89], ["Al", -4.61, -15.87, -4.93], ["Al", -1.47, -12.92, -1.11], ["Al", 1.34, -15.85, 1.23], ["Al", 3.53, -12.26, 3.8], ["Al", 3.77, -12.37, 1.01], ["Al", 7.13, -9.35, 3.78], ["Al", 6.93, -9.84, 1.07], ["Al", -1.21, -15.2, 1.24], ["Al", -7.44, -10.08, -4.89], ["Al", -4.12, -10.06, -4.67], ["Al", -1.6, -7.06, -1.64], ["Al", -2.6, -6.99, -4.41], ["Al", 1.5, -4.12, -1.67], ["Al", -4.44, -13.09, -1.78], ["Al", -1.43, -10.28, 1.42], ["Al", -1.44, -10.07, -1.61], ["Al", 1.37, -7.22, 1.61], ["Al", 1.31, -6.83, -2.18], ["Al", -7.28, -12.84, -2.05], ["Al", -7.35, -12.86, -4.93], ["Al", -4.29, -10.21, -1.73], ["Al", 1.29, -10.46, 4.38], ["Al", 3.69, -6.64, 3.77], ["Al", 3.97, -6.66, 0.91], ["Al", -4.32, -12.87, 1.21], ["Al", -1.84, -15.53, 3.76], ["Al", 4.19, -9.57, 6.5], ["Al", 3.84, -9.5, 3.69], ["Al", -4.79, -15.35, 3.51], ["Al", -5.27, -15.44, 0.78], ["Al", -1.05, -12.83, 4.02], ["Al", -10.37, -10.15, -4.9], ["Al", -7.23, -7.3, -1.81], ["Al", -7.3, -10.13, -1.89], ["Al", 4.3, -15.95, -10.63], ["Al", -4.39, -7.36, -1.77], ["Al", -1.28, -4.43, 1.24], ["Al", -1.31, -4.34, -1.71], ["Al", -10.29, -10.25, -1.8], ["Al", -4.41, -10.11, 1.29], ["Al", 7.3, -16.02, -7.66], ["Al", -1.38, -7.33, 1.31], ["Al", 10.07, -13.2, -7.59], ["Al", 1.35, -18.86, -10.65], ["Al", 3.58, -21.38, -8.0], ["Al", 6.83, -18.81, -4.64], ["Al", -1.53, -10.13, 4.42], ["Al", 9.87, -15.79, -4.54], ["Al", 0.94, -21.67, -7.48], ["Al", -7.94, -12.74, 0.52], ["Al", 4.13, -18.72, -7.65], ["Al", 6.59, -21.49, -4.97], ["Al", 4.69, -10.24, -10.47], ["Al", 9.77, -18.43, -4.87], ["Al", 1.65, -24.13, -5.07], ["Al", 12.64, -15.54, -5.12], ["Al", 3.96, -21.46, -5.22], ["Al", -1.39, -16.16, -13.79], ["Al", 1.6, -13.08, -10.61], ["Pt", -0.06, -17.49, -12.22], ["Pt", 2.94, -14.5, -12.2], ["Pt", -2.8, -3.0, -0.25], ["Pt", -0.25, -20.47, -9.28], ["Pt", 2.69, -17.31, -9.19], ["Pt", 5.79, -14.53, -9.14], ["Pt", 8.85, -11.68, -9.16], ["Pt", 2.36, -19.98, -6.26], ["Pt", 5.57, -17.29, -6.21], ["Pt", 8.56, -14.47, -6.12], ["Pt", 5.06, -20.28, -3.27], ["Pt", 8.22, -17.33, -3.14], ["Pt", 11.44, -14.42, -3.04], ["Pt", -2.81, -14.23, -11.56], ["Pt", -3.08, -17.47, -9.3], ["Pt", -0.33, -14.28, -9.51], ["Pt", 2.89, -11.43, -9.23], ["Pt", 6.08, -8.55, -9.2], ["Pt", -0.35, -17.23, -6.35], ["Pt", 2.57, -14.28, -6.35], ["Pt", 5.77, -11.47, -6.26], ["Pt", -0.52, -20.21, -3.16], ["Pt", 2.37, -17.04, -3.32], ["Pt", 5.45, -14.23, -3.32], ["Pt", 8.6, -11.43, -3.24], ["Pt", 5.05, -17.12, -0.27], ["Pt", 8.22, -14.26, -0.26], ["Pt", -5.84, -14.21, -9.38], ["Pt", -3.43, -12.35, -9.7], ["Pt", -3.06, -14.45, -6.37], ["Pt", -0.33, -11.18, -6.51], ["Pt", 2.96, -8.3, -6.35], ["Pt", -3.21, -17.33, -3.33], ["Pt", -0.46, -14.14, -3.28], ["Pt", 2.65, -11.21, -3.51], ["Pt", 5.73, -8.4, -3.32], ["Pt", -0.37, -17.24, -0.11], ["Pt", 2.29, -13.92, -0.4], ["Pt", 5.45, -11.18, -0.48], ["Pt", 5.05, -13.92, 2.65], ["Pt", 8.02, -11.42, 2.79], ["Pt", -5.71, -11.33, -6.21], ["Pt", -2.35, -9.13, -6.27], ["Pt", -6.0, -14.42, -3.43], ["Pt", -2.75, -11.75, -3.08], ["Pt", -0.33, -8.12, -3.59], ["Pt", 2.95, -5.28, -3.4], ["Pt", -3.13, -14.54, -0.16], ["Pt", 0.28, -11.25, -0.19], ["Pt", 2.51, -8.19, -0.48], ["Pt", -3.26, -16.61, 1.98], ["Pt", 0.5, -14.61, 3.28], ["Pt", 2.17, -10.72, 2.07], ["Pt", 5.4, -8.13, 2.36], ["Pt", 5.59, -10.99, 4.93], ["Pt", -8.89, -11.53, -3.38], ["Pt", -5.76, -8.79, -3.29], ["Pt", -3.48, -5.22, -2.65], ["Pt", -5.89, -11.59, -0.31], ["Pt", -2.89, -8.7, -0.16], ["Pt", 0.19, -5.83, -0.21], ["Pt", -6.62, -13.95, 2.25], ["Pt", -3.03, -11.59, 2.95], ["Pt", 0.04, -8.84, 2.87], ["Pt", 2.35, -4.92, 1.93], ["Pt", -3.23, -13.87, 4.96], ["Pt", -0.05, -11.67, 6.04], ["Pt", 2.34, -8.2, 5.3], ["Pt", -6.16, -16.9, 4.93]]}, "notes_on_the_results": {"doubts": ["In r²SCAN, PBEsol and LDA the cells differ so much that the value is over 15% unsure.", "In the relaxation up to 27% of a cell's atoms on sites moved by over 0.6 Å, so the lattice has partly rebuilt itself, and the name says only how it began.", "A cell changed its shape by 7%, which a film's surroundings might not allow."]}, "run_times": ["relaxations with the learned potential PET-MAD, and not DFT, 4 runs (195 to 207 atoms): 24 to 113 s each on 4 vCPUs (Intel Xeon).", "PBEsol relaxation, in VASP, 4 runs (195 to 207 atoms): 331 to 4,004 s each on 32 vCPUs (AMD EPYC, Intel Xeon).", "r²SCAN single point with optical matrix elements, in VASP, 6 runs (195 to 207 atoms): 1,296 to 2,049 s each on 32 vCPUs (AMD EPYC, Intel Xeon).", "PBEsol single point with optical matrix elements, in VASP, 6 runs (195 to 207 atoms): 786 to 1,652 s each on 32 vCPUs (AMD EPYC, Intel Xeon).", "LDA single point with optical matrix elements, in VASP, 6 runs (195 to 207 atoms): 778 to 1,761 s each on 32 vCPUs (AMD EPYC)."]}